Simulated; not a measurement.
{"formula": "Ag25Bi3O18", "space_group": "P-3", "property": "point defect", "of": {"defect": "O vacancy", "site": ["O", "6g", 0.0756, 0.1715, 0.7032]}, "method": {"name": "DD-RSH-CAM supercell at one k-point, with the atoms held where r²SCAN left them after a search in PBEsol, and corrected for its size", "program": "VASP 6.6.1, with our DFT code for the band gap and the permittivities, and pydefect 0.10.1 for the correction", "known_error": "Seven anion vacancies' levels were 0.2 eV from measured ones on average."}, "notes": ["In our tests on nine oxides of Zn, Cd or main-group metals, DD-RSH-CAM's gap was always wider than the measured one, by 0.7 eV on average. So this gap may be too wide, and levels may lie nearer one edge or both than is given.", "The remaining notes are on the crystal's structure and ground state.", "r²SCAN puts Cu's and Ag's filled d levels too high, so such a compound's gap is typically 0.8 to 1.5 eV too narrow, and can close."], "caution": "Some of these results are doubtful; see the notes after them.", "structure": {"cell": {"a": 11.59, "c": 6.276}, "sites": [["Ag", "1a", 0, 0, 0], ["Ag", "3e", 0.5, 0, 0], ["Ag", "3f", 0.5, 0, 0.5], ["Ag", "6g", 0.0186, 0.2676, 0.1551], ["Ag", "6g", 0.0501, 0.7439, 0.3382], ["Ag", "6g", 0.234, 0.4831, 0.7465], ["Bi", "1b", 0, 0, 0.5], ["Bi", "2d", "1/3", "2/3", 0.2315], ["O", "6g", 0.0756, 0.1715, 0.7032], ["O", "6g", 0.1564, 0.4646, 0.0556], ["O", "6g", 0.1835, 0.6742, 0.4451]], "relaxed_in": "r²SCAN", "starting_structure": "a measured one from the Crystallography Open Database"}, "values": {"host_band_gap_eV": 1.32, "stable_charges": null, "transition_levels": [{"charges": "+2/0", "above_valence_band_eV": null, "below_conduction_band_eV": null}]}, "ground_state": {"method": "r²SCAN", "program": "our DFT code", "energy_above_hull_meV_per_atom": 0, "magnetic_order": "none"}, "notes_on_the_results": {"notes": ["Those differ slightly, which adds to the error of any difference between the runs, and can by itself fail a check.", "From another starting structure this defect rearranged the whole cell, so a lower form exists, its energies are upper limits, and its levels may be wrong.", "Charges from +2 to −2 were calculated, in a supercell of 92 atoms whose images lie 11.6 Å apart. There, at one mean-value k-point, away from Γ, VASP relaxed 13 defect structures with PBEsol, and then, with r²SCAN, the best at each charge that the defect held. A relaxation stops, often at its first step in the second functional, once it is predicted to gain under 4 meV more in the first or 8 meV in the second, and that gain is counted. One that runs out of steps may have up to 50 meV left. The size correction (after Kumagai and Oba) uses a static permittivity taken as 14.0 to 14.9 by axis. In our DFT code's perturbation theory with r²SCAN a polar vibration is too near zero in frequency to fix the permittivity, and that vibration is taken as real and very soft. That functional gives this crystal a direct gap of only 0.43 eV, so the permittivity is a rough one, from a coarse k-mesh that avoids the points of high symmetry. Of three sites it is on the one that is lowest at a charge of 0, by 0.27 and 0.63 eV in PBEsol. Its other charges were started only there, and on another site its levels may differ.", "VASP then ran DD-RSH-CAM on two of the defect's structures and on the perfect cell, with the atoms held. Those are the states that were stable in r²SCAN or might become so, and the hybrid hasn't tested any other charge. The valence-band top is the perfect cell's highest level, moved by r²SCAN's step from its k-point to the true top, and the gap of 1.3 eV is DD-RSH-CAM's by our DFT code. These values leave out spin–orbit coupling, which hardly changes the ground state's gap. DD-RSH-CAM's share of exact exchange falls from 100% at short range to 11% at long range, which is the inverse of the crystal's electronic permittivity, and is half way between at 0.4 Å.", "As the Fermi level rises through the gap, the defect's charge seems to go from +2 to 0. (+2/0) isn't settled: at a charge of +1, its electron might trap itself in so polar a crystal, and no distortion that would trap it was calculated. Whatever that state's energy, the charges +2 and 0 cross 0.18 eV above the valence-band top and 1.14 eV below the conduction-band bottom. The charge of 0 may not be stable at all, since the state at a charge of +1 may lie lower. No negative state was found to be stable in the gap.", "Counting from the valence-band top, the study from r²SCAN's energies, in HSE06's gap of 1.1 eV, has (+2/0) unsettled at 0.51 eV. Not all of that study's levels are settled.", "At a charge of 0, its 3 nearest Ag (at first 2.13 to 2.54 Å away) move by up to 0.2 Å inwards, and its nearest Bi (at first 2.15 Å away) moves about 0.1 Å inwards. At a charge of +2, its 3 nearest Ag (at first 2.13 to 2.54 Å away) move by up to 0.1 Å outwards and 0.1 Å inwards, and its nearest Bi (at first 2.15 Å away) moves about 0.25 Å inwards.", "At a charge of +2, DD-RSH-CAM leaves a force of 1.0 eV/Å, net of any in the perfect cell, on an atom, so that state might gain up to some tenths of an eV by relaxing.", "The remaining notes are on the crystal's structure and ground state.", "The ground state's band edges weren't searched for again with spin–orbit coupling, so its gap with that may be too wide."]}, "run_times": {"this_property": ["Our DFT code, r²SCAN DFPT permittivity and Born charges with their ground state (46 atoms, 72 k-points, further k-points of its own for the field's response): 13 min on 16 vCPUs (Intel Xeon).", "Our DFT code, RPA@r²SCAN dielectric matrix at one q-point with its ground state (46 atoms, 2 k-points, 3,046 empty bands, 100 eV screening cutoff): 4.0 min on 16 vCPUs (AMD EPYC).", "Our DFT code, DD-RSH-CAM single point (46 atoms, 9 k-points): 3.8 min on 16 vCPUs (AMD EPYC).", "Our DFT code, DD-RSH-CAM's screened stand-in single point with band energies (46 atoms, 9 k-points, bands at 1 k-point): 4.7 min on 32 vCPUs (Intel Xeon).", "Our DFT code, r²SCAN single point (46 atoms, 16 k-points): 36 s on 4 vCPUs (Intel Xeon 6975P-C).", "Our DFT code, HSE06 single point with band energies (46 atoms, 9 k-points, bands at 1 k-point): 2.6 min on 32 vCPUs (AMD EPYC).", "Our DFT code, r²SCAN single point with band energies (46 atoms, 36 k-points, bands at 4 k-points): 46 s on 4 vCPUs (AMD EPYC 9R45).", "Our DFT code, r²SCAN DFPT permittivity and Born charges with their ground state (46 atoms, 16 k-points): 35 min on 16 vCPUs (AMD EPYC).", "Our DFT code, r²SCAN DFPT Γ-point phonons with their ground state (46 atoms, 16 k-points): 11 h on 16 vCPUs (AMD EPYC).", "pydefect, finite-size charge corrections, 12 runs: 2 to 4 s each on 4 vCPUs, summing to 31 s.", "Its runs, timed or not, include those on the perfect crystal, and the semilocal search for the defect's structures."]}}